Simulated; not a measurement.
{"material": "Two layers of PtSe₂, antiparallel, under a vertical pressure of 8 GPa", "series": ["Two layers of PtSe₂, antiparallel: the vertical pressure changes"], "method": "Plane-wave PAW DFT in VASP, with static nuclei and a dipole correction, for a free-standing stack. It's relaxed in r²SCAN+rVV10 at 400 eV and 12×12 k-points, and again in each of rev-vdW-DF2, optB86b-vdW and LDA, on that method's own lattice. The lattice is the lone layer's. HSE06-D3(BJ) gives single points on the r²SCAN+rVV10 structures, at 350 eV and 9×9 k-points. Levels are generalised Kohn–Sham ones, on the mesh and the lines of symmetry, or for HSE06 on its mesh and at the main method's edges and valleys. Spin–orbit coupling is left out unless it's named, and starts with spin were tried in r²SCAN+rVV10. Each layer's type of structure is assumed, and it may never have been made in that form. The whole upper layer is shifted along the cell's long diagonal, and at each shift only its mean place in the plane is held. Each stacking keeps its symmetry, which in the hollows is threefold. Barriers and stresses are read from a Fourier series through those energies and slopes. The pressure is a constant force on the outermost atoms, whose work the energies include. Real bilayers switch by moving their walls, so the barrier gives no coercive field. The FFT grids are set by hand, so that compared runs share them, and VASP warns wherever one is under its accurate size.", "definitions": "In the eclipsed stacking the facing anions lie over each other, and the hollow ones are a third and two thirds of the cell's long diagonal from it. A stacking's letters are its planes' sites from the bottom, with capitals for the anions and a space between layers. Two layers are parallel if the sites run the same way from the first plane of each to its second. The binding energy is against the layers alone on the same lattice, per area of one interface, and a spacing is between the facing planes of atoms. The potential's step is the electrostatic potential in the vacuum above less that below, and so is positive where the dipole points up. An electron's vacuum level is that much higher below than above. The polarisation is the dipole per area, which is ε₀ times the step. The moved electrons are those that cross the middle of a gap as the layers are put together.", "known_errors": ["Against measurements, r²SCAN+rVV10's mean absolute error, as a share of their mean, is 16% for the steps of BN's and four dichalcogenides' parallel stacks of 2 to 6 layers (chiefly Wang et al., arXiv:2108.07659, and Cao et al., arXiv:2407.20303; 14 values, mostly too low; 18% in changes between like cases, with 13 of 16 the right way; mark met); 2.8% for a BN bilayer's steps up to 1.7 GPa (arXiv:2609.30491; 5 values, mostly too high; 13% in changes between like cases, with 10 of 10 the right way; mark met); 6% for the splittings at K between the layers of WSe₂ (2 values; 36% in changes between like cases, with 1 of 1 the right way; mark met); 7% for bilayers' shear modes (10 values, mostly too low; 29% in changes between like cases, with 4 of 4 the right way; mark met); 6% for their breathing modes (7 values, mostly too low; 48% in changes between like cases, with 5 of 5 the right way; mark met); 51% for a shear wall's width in WS₂ (Weston et al., arXiv:1911.12664, who don't define it; 1 value, too high; mark missed); 0.3% for hexagonal layers' lattice constants, against their bulk crystals' (11 values, mostly too high; 2.2% in changes between like cases, with 53 of 53 the right way; mark met); 1.6% for the distances between layers' middles, against their bulk crystals' (13 values, mostly too high; 3.4% in changes between like cases, with 67 of 67 the right way; mark met). The marks are our own, and were set beforehand.", "Barriers and binding energies weren't checked against measurements. In an early sample of these bilayers, the bridge's energy differs from the RPA's by 6% (40 cases, and 30% at worst) in r²SCAN+rVV10, and by 77% (40 cases, mostly above, and 124% at worst) in HSE06-D3(BJ). Neither the RPA nor HSE06-D3(BJ) has its own spacings, on which that energy depends steeply.", "The LDA has no long-range dispersion. Its binding energies in an early sample of bilayers differ from r²SCAN+rVV10's by 34% (144 cases, mostly below, and 50% at worst).", "In an early sample, Quantum ESPRESSO differs from VASP by 7% (47 cases, mostly below, and at worst −9.9 against +1.9 mV) in the step, and 11% (56 cases, mostly below, and 18% at worst) in the bridge's energy. Each such percentage is the sum of the differences' sizes over the sum of the values'. A later case can differ by more than the sample's worst.", "A Janus layer's own step differs between the codes through Quantum ESPRESSO's potentials, which were made for PBE. In one MoSSe layer its step is 11% under VASP's with PseudoDojo's and 5% over with SG15's, while harder potentials move VASP's by under 2%.", "Band edges and gaps weren't checked against measurements. These methods' gaps, HSE06's included, are usually under a free layer's quasiparticle gap."], "layers_from_the_bottom": [{"layer": "PtSe₂", "structure": "octahedral (T)", "r²SCAN+rVV10": {"own_lattice_constant_A": 3.687, "strain_percent": 0.0, "size_of_its_own_step_V": 0.0}}], "symmetry": "The two hollow stackings are each other's mirror images, with the same energy and opposite dipoles. So only the first is listed, and the bridge and the eclipsed stacking have no vertical dipole.", "lattice_constant_A": {"r²SCAN+rVV10": 3.687, "rev-vdW-DF2": 3.713, "optB86b-vdW": 3.71, "LDA": 3.679}, "stackings": {"first hollow": {"sites": "AbC AcB", "spacing_A": {"r²SCAN+rVV10": 2.398, "rev-vdW-DF2": 2.306, "optB86b-vdW": 2.308, "LDA": 2.243}, "potential's_step_mV": {"r²SCAN+rVV10": 155.7, "rev-vdW-DF2": 139.0, "optB86b-vdW": 139.7, "LDA": 152.4, "HSE06-D3(BJ)": 172.3}, "upward_force_left_on_the_upper_layer_eV_per_A_per_cell": {"HSE06-D3(BJ)": -0.3}, "electrons_moved_up_1e12_per_cm2": {"r²SCAN+rVV10": [-8.12]}, "rise_of_the_mean_potential_at_the_atoms_between_the_layers_mV": {"r²SCAN+rVV10": 137.1, "rev-vdW-DF2": 121.0, "rev-vdW-DF2 with spin–orbit coupling": 125.0, "optB86b-vdW": 121.9, "LDA": 136.4, "HSE06": 155.9}, "shear_mode_of_rigid_layers_per_cm": {"r²SCAN+rVV10": 29.9, "rev-vdW-DF2": 31.3, "optB86b-vdW": 31.3, "LDA": 32.4}, "breathing_mode_of_rigid_layers_per_cm": {"r²SCAN+rVV10": 54.2, "rev-vdW-DF2": 57.2, "optB86b-vdW": 57.1, "LDA": 60.3}, "gap_eV": {"r²SCAN+rVV10": 0.481, "LDA": 0.227, "HSE06": 0.767}, "valence_and_conduction_edges_against_the_vacuum_above_eV": {"r²SCAN+rVV10": [-4.977, -4.496], "LDA": [-4.871, -4.644], "HSE06": [-5.061, -4.294]}, "their_places": {"r²SCAN+rVV10": ["0.17 of the way from Γ to K, with 53% and 47% on the layers from the bottom", "0.50 of the way from Γ to M, with 45% and 55% on the layers from the bottom"], "rev-vdW-DF2 with spin–orbit coupling": ["0.21 of the way from Γ to K, with 54% and 46% on the layers from the bottom", "0.50 of the way from Γ to M, with 44% and 56% on the layers from the bottom"], "HSE06": ["0.17 of the way from Γ to K, with 53% and 47% on the layers from the bottom", "0.50 of the way from Γ to M, with 45% and 55% on the layers from the bottom"]}}, "bridge": {"sites": "midway between the hollows", "energy_over_the_first_hollow_meV_per_cell": {"r²SCAN+rVV10": 89.49, "LDA": 102.7, "HSE06-D3(BJ)": 112.31}, "spacing_A": {"r²SCAN+rVV10": 2.489, "LDA": 2.342}, "upward_force_left_on_the_upper_layer_eV_per_A_per_cell": {"HSE06-D3(BJ)": -0.268}}, "eclipsed": {"sites": "AbC CbA", "energy_over_the_first_hollow_meV_per_cell": {"r²SCAN+rVV10": 578.32, "rev-vdW-DF2": 625.62, "optB86b-vdW": 624.14, "LDA": 655.77, "HSE06-D3(BJ)": 720.86}, "spacing_A": {"r²SCAN+rVV10": 3.174, "rev-vdW-DF2": 3.108, "optB86b-vdW": 3.11, "LDA": 3.075}, "upward_force_left_on_the_upper_layer_eV_per_A_per_cell": {"HSE06-D3(BJ)": -0.172}}}, "sliding_between_the_hollows": {"change_in_the_step_from_the_first_to_the_second_mV": {"r²SCAN+rVV10": -311.4, "rev-vdW-DF2": -278.0, "optB86b-vdW": -279.5, "LDA": -304.8, "HSE06-D3(BJ)": -344.7}, "half_the_change_in_polarisation_pC_per_m": {"r²SCAN+rVV10": 1.379, "rev-vdW-DF2": 1.231, "optB86b-vdW": 1.237, "LDA": 1.35, "HSE06-D3(BJ)": 1.526}, "methods_agree_on_that_change's_sign": "yes", "barrier_from_the_lower_hollow_meV_per_cell": {"r²SCAN+rVV10": 89.49, "LDA": 102.7}, "barrier_from_the_lower_hollow_meV_per_A2": {"r²SCAN+rVV10": 7.601, "LDA": 8.764}, "largest_shear_stress_out_of_the_lower_hollow_MPa": {"r²SCAN+rVV10": 1766.0, "rev-vdW-DF2": 1898.0, "optB86b-vdW": 1895.0, "LDA": 2037.0}}, "lone_wall_between_opposite_domains": {"model": "These are worked out from each method's sliding curve and the layer's stiffness, by the continuum Frenkel–Kontorova model of two flat sheets that share the strain, and not from a cell with a wall in it. A shear wall runs along the slip, and a tensile one across it. The width is the slip over its steepest gradient.", "layer's_C11_and_C12_N_per_m": {"r²SCAN+rVV10": [81.9, 22.9], "rev-vdW-DF2": [71.7, 19.9], "optB86b-vdW": [72.1, 20.2], "LDA": [75.3, 20.8]}, "shear_wall's_energy_eV_per_nm": {"r²SCAN+rVV10": 1.655, "rev-vdW-DF2": 1.626, "optB86b-vdW": 1.624, "LDA": 1.704}, "shear_wall's_width_nm": {"r²SCAN+rVV10": 1.66, "rev-vdW-DF2": 1.5, "optB86b-vdW": 1.5, "LDA": 1.48}, "tensile_wall's_energy_eV_per_nm": {"r²SCAN+rVV10": 2.758, "rev-vdW-DF2": 2.707, "optB86b-vdW": 2.709, "LDA": 2.834}, "tensile_wall's_width_nm": {"r²SCAN+rVV10": 2.76, "rev-vdW-DF2": 2.5, "optB86b-vdW": 2.51, "LDA": 2.46}}, "r²SCAN+rVV10_along_the_long_diagonal": {"shift_from_the_eclipsed_stacking_A": [0.0, 1.064, 2.129, 2.661, 3.193], "energy_meV_per_cell": [578.32, 330.72, 0.0, 48.9, 89.49], "spacing_A": [3.174, 2.777, 2.398, 2.446, 2.489], "potential's_step_mV": [0.0, 37.8, 155.7, 107.5, 0.0]}, "r²SCAN+rVV10_structure_in_the_first_hollow": {"cell_A": [[3.1932, -1.8436, 0.0], [3.1932, 1.8436, 0.0], [0.0, 0.0, 23.0]], "fractional_positions": {"Se": "0.0000 0.0000 0.3360; 0.6667 0.6667 0.4477; 0.0000 0.0000 0.5519; 0.3333 0.3333 0.6641", "Pt": "0.3333 0.3333 0.3920; 0.6667 0.6667 0.6083"}}, "run_times": ["r²SCAN+rVV10 relaxation in VASP, 7 runs (3 to 6 atoms): 47 to 1,037 s each on 8 vCPUs (AMD EPYC, Intel Xeon).", "r²SCAN+rVV10 relaxation in VASP, 4 runs (6 atoms): 321 to 876 s each on 16 vCPUs (AMD EPYC, Intel Xeon).", "r²SCAN+rVV10 single point and bands in VASP (6 atoms): 95 s on 16 vCPUs (Intel Xeon).", "r²SCAN+rVV10 single points in VASP (6 atoms): 478 s on 8 vCPUs (Intel Xeon).", "rev-vdW-DF2 relaxation in VASP, 9 runs (3 to 6 atoms): 28 to 403 s each on 8 vCPUs (AMD EPYC, Intel Xeon).", "rev-vdW-DF2 single point and bands in VASP (6 atoms): 81 s on 8 vCPUs (AMD EPYC).", "rev-vdW-DF2 single point and bands with spin–orbit coupling in VASP (6 atoms): 222 s on 16 vCPUs (Intel Xeon).", "rev-vdW-DF2 single points in VASP (6 atoms): 262 s on 8 vCPUs (AMD EPYC).", "optB86b-vdW relaxation in VASP, 9 runs (3 to 6 atoms): 22 to 615 s each on 8 vCPUs (AMD EPYC, Intel Xeon).", "optB86b-vdW single point and bands in VASP (6 atoms): 78 s on 8 vCPUs (AMD EPYC).", "optB86b-vdW single points in VASP (6 atoms): 351 s on 8 vCPUs (AMD EPYC).", "LDA relaxation in VASP, 9 runs (3 to 6 atoms): 20 to 481 s each on 8 vCPUs (AMD EPYC, Intel Xeon).", "LDA single point and bands in VASP (6 atoms): 94 s on 8 vCPUs (AMD EPYC).", "LDA single points in VASP (6 atoms): 206 s on 8 vCPUs (AMD EPYC).", "HSE06-D3(BJ) single point in VASP, 3 runs (6 atoms): 425 to 853 s each on 32 vCPUs (AMD EPYC).", "r²SCAN+rVV10 single points with spin in VASP (6 atoms): 281 s on 8 vCPUs (AMD EPYC).", "r²SCAN+rVV10 single points of the layers, together and alone, in VASP (6 atoms): 215 s on 8 vCPUs (Intel Xeon)."]}